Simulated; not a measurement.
{"formula": "SrPd8Zn4", "space_group": "I4/mmm", "property": "plasma frequency and Fermi velocity", "method": {"name": "r²SCAN", "program": "The DFT code and BoltzTraP2 26.3.1", "known_error": "In our tests on 28 metals, its plasma frequencies missed the measured ones by 13% in the median and were mostly too high, most of all in the magnets Fe and FeSn, at 1.7 and 2.6 times the measured."}, "notes": ["BoltzTraP2 interpolated the bands from 1765 irreducible k-points. The sums over the Fermi surface are at 300 K, without spin–orbit coupling. The plasma frequency is Drude's, unscreened. All electrons are taken to have one mean free path λ, which isn't calculated. Correlations that make electrons heavier are left out."], "values": {"plasma_frequency_eV": 4.34, "rms_fermi_velocity_1e5_m_per_s": 5.78, "resistivity_times_mean_free_path_1e-16_ohm_m2": 16.3, "lowest_plasma_frequency_eV": 4.27, "highest_plasma_frequency_eV": 4.47, "resistivity_times_mean_free_path_along_best_axis_1e-16_ohm_m2": 14.7, "resistivity_times_mean_free_path_along_worst_axis_1e-16_ohm_m2": 17.2}, "structure": {"cell": {"a": 8.837, "c": 5.265}, "sites": [["Sr", "2a", 0, 0, 0], ["Pd", "8i", 0.3455, 0, 0], ["Pd", "8j", 0.2748, 0.5, 0], ["Zn", "8f", 0.25, 0.25, 0.25]], "relaxed_in": "r²SCAN", "starting_structure": "a calculated one from the Alexandria database"}, "ground_state": {"method": "r²SCAN", "program": "dft", "energy_above_hull_meV_per_atom": 46, "magnetic_order": "none"}, "notes_on_the_results": {"notes": ["The plasma frequency is 4.27 eV in the ab plane and 4.47 along c, with a root mean square of 4.34. On their own k-mesh, these sums have 0.34 states per eV and atom at the Fermi level.", "The resistivity times λ is 17.2 × 10⁻¹⁶ Ω m² in the ab plane and 14.7 along c, with a harmonic mean of 16.3."]}, "run_times": {"this_property": ["r²SCAN single point with band energies (13 atoms, 256 k-points, bands at 46 k-points): 67 s on 4 vCPUs (Intel Xeon).", "r²SCAN single point with band energies, 9 runs (13 atoms, 256 k-points): from 18 s (bands at 120 k-points) to 79 s (bands at 882 k-points) on 16 vCPUs (Intel Xeon), summing to 6.5 min.", "BoltzTraP2, band interpolation and Boltzmann transport, 5 runs (13 atoms, 6 bands): from 6 s (46 irreducible k-points) to 23 s (1,765 irreducible k-points) on 4 vCPUs (AMD EPYC), summing to 52 s.", "Together these used 1.9 vCPU-hours."]}}